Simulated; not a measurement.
{"property": "binding energies and charge levels of a defect pair", "host": "4H-SiC", "formula": "SiC", "space_group": "P6_3mc", "defect": "N on a site of C next to Si on a site of C", "symbol": "N_C–Si_C", "method": "The defects' values and the gaps are calculated by DFT, and not measured. The main ones are the hybrid HSE06's, with r²SCAN's beside them where those were obtained. The program is the DFT code, a plane-wave PAW code, at 420 eV, with one mean-value k-point in each supercell. In every functional the cell is held at r²SCAN's lattice, and the host's sites and the distances between them are r²SCAN's. At each charge r²SCAN relaxed many starts in the small cell (sites, bonds made or broken, spins and random moves), and the best of those in the main cell. HSE06 then relaxed the best few at the charges that might be stable, with further starts where a carrier might settle on one atom. In the main cell the lowest states' energies add r²SCAN's change from that k-point to a 2×2×2 mesh. Charged cells have Kumagai and Oba's correction (Phys. Rev. B 89, 195205), by our own code, with the static permittivity. Band edges are the perfect crystal's in the same functional, a hybrid's from a coarse mesh plus r²SCAN's change to a fine one, and they aren't shifted to the measured gap. As a check of the size, r²SCAN's lowest structures were relaxed again in the large cell. There is no spin–orbit coupling, dispersion term or vibrational energy. Each run's spin is collinear and fixed. Open shells with no net spin were tried only on dangling bonds in a covalent crystal, or where some moments had turned over by themselves. Holes on separate anions were mostly tried only with parallel spins, so their net spin is undecided.", "known_error": "Against 60 measured levels of pairs, most of them in Si and none a deep one in an oxide, this method's HSE06 missed by 0.09 eV on average and by at most 0.42, so close levels or spins may be in the wrong order, and 14 of the 60 came out metastable or at or beyond a band's edge. Against 18 measured binding energies HSE06 missed by 0.21 eV on average and by at most 0.74, nearly always binding too strongly. Other functionals' values weren't checked against measurements. Levels in wide-gap oxides and nitrides are probably less sure, since they move with the share of exact exchange. The large cell moved about 95% of r²SCAN's levels and bindings by 0.09 eV or less, though it tends to move a layered host's further. Searching 61 defects again, with three times the random moves, found a lower state in HSE06 for 5 of them, by 0.2 to 0.5 eV, and at 7 of 183 stable charges.", "definitions": "The two parts are nearest neighbours of their kinds of site, and an interstitial lies beside its partner or on an atom beside it. A binding energy is the separate parts' energy less the pair's, so it's positive where they attract. At a fixed charge the parts share it in the cheapest way that their counted states allow, which may leave a hole (h⁺) or an electron (e⁻) to the crystal. At a given Fermi level each has its own stable charge, and electrons come and go at that level. A neutral defect is the lowest of its neutral state and its charged ones with their carriers given to the crystal, at the band's edge or self-trapped. Each charge has the lowest sites, shape and spin that were found for it, so a level may join states on unlike sites. Levels are thermodynamic. Stable charges, structures and unlabelled values are HSE06's. A level at or just beyond an edge is of a localised state, and may lie inside the real gap, above all where HSE06's is too narrow. Another functional's values are for the same charges, from its own valence band, and may lie outside its own gap. They're left out where no such state was obtained in it, or its lowest isn't counted. A state isn't counted if a carrier has over 30% of its weight spread on the far half of the atoms, so shallow, hydrogen-like levels are missing, and such a donor or acceptor shows as charged across the gap. Nor is one in which the host breaks down at an extreme charge, by joining its anions with more holes than the parts bring or by further atoms leaving their sites, though most that have a milder charge's shape do count, as do most pairs with v_O at +2. Such states weren't searched in full. A state's energy is its cell's less the perfect cell's, with its electrons exchanged at the valence band's top and no reservoir for its atoms. Its nearest atoms are in Å from its middle. An atom's moment is the spin in its share of the cell, which can be a neighbour's dangling bond's. A small v is a vacancy.", "notes_with_values_in_HSE06_unless_they_name_another_method": [], "band_gap_eV": {"HSE06": 3.14, "r2SCAN": 2.6}, "binding_energies": {"at_fixed_charge": [{"reaction": "N_C(+1) + Si_C(0) → N_C–Si_C(+1)", "binding_eV": {"HSE06": 0.04, "r2SCAN": 0.04, "r2SCAN_in_the_large_cell": 0.03}}, {"reaction": "N_C(+1) + Si_C(0) + 2 e⁻ → N_C–Si_C(-1)", "binding_eV": {"HSE06": 0.11}}], "by_fermi_level_in_HSE06": [{"fermi_level": "the valence band's top", "reaction": "N_C(+1) + Si_C(+1) + e⁻ → N_C–Si_C(+1)", "binding_eV": {"HSE06": -0.26}}, {"fermi_level": "mid-gap", "reaction": "N_C(+1) + Si_C(0) → N_C–Si_C(+1)", "binding_eV": {"HSE06": 0.04}}, {"fermi_level": "the conduction band's bottom", "reaction": "N_C(+1) + Si_C(0) + 2 e⁻ → N_C–Si_C(-1)", "binding_eV": {"HSE06": 0.11}}], "between_neutral_defects_in_HSE06": {"binding_eV": {"HSE06": 0.04}, "with_their_carriers_in_the_crystal": ["N_C(+1)"]}, "further_apart_in_r2SCAN": {"charge": 1, "about": "Some pairings beyond nearest neighbours, on the nearest pair's kinds of site, each relaxed once at its spin, with no search. A negative energy means that it's bound more strongly.", "pairings": [{"sites_apart_Å": 4.35, "energy_above_the_nearest_pair_eV": {"r2SCAN": 0.07}}, {"sites_apart_Å": 4.36, "energy_above_the_nearest_pair_eV": {"r2SCAN": 0.07}}]}}, "stable_charges_in_HSE06": [1, -1], "charge_transition_levels": [{"transition": "(+1/-1)", "above_valence_band_eV": {"HSE06": 3.1, "r2SCAN": 2.66, "r2SCAN_in_the_large_cell": 2.64}, "below_conduction_band_in_HSE06_eV": 0.04}], "levels_of_metastable_charges_between": [{"transition": "(+1/0)", "above_valence_band_eV": {"HSE06": 3.14, "r2SCAN": 2.64, "r2SCAN_in_the_large_cell": 2.61}, "below_conduction_band_in_HSE06_eV": 0.0}, {"transition": "(0/-1)", "above_valence_band_eV": {"HSE06": 3.07, "r2SCAN": 2.69, "r2SCAN_in_the_large_cell": 2.67}, "below_conduction_band_in_HSE06_eV": 0.07}], "levels_at_or_just_beyond_an_edge_in_HSE06": [{"transition": "(+2/+1)", "above_valence_band_eV": {"HSE06": -0.04, "r2SCAN": -0.28, "r2SCAN_in_the_large_cell": -0.23}, "below_conduction_band_in_HSE06_eV": 3.18}], "parts_alone": {"N_C": {"stable_charges_in_HSE06": [1], "charge_transition_levels": []}, "Si_C": {"stable_charges_in_HSE06": [1, 0], "charge_transition_levels": [{"transition": "(+1/0)", "above_valence_band_eV": {"HSE06": 0.3, "r2SCAN": 0.05, "r2SCAN_in_the_large_cell": 0.07}, "below_conduction_band_in_HSE06_eV": 2.84}]}}, "states": [{"method": "HSE06, with r²SCAN's change to the finer mesh in its energy", "charge": 4, "stable_for_fermi_levels_eV": null, "net_spin_μB": 1, "structure": "One N lies on a 4-fold site of C, with 4 Si at 1.85 to 1.92 Å. One Si lies on a 4-fold site of C, with 4 Si at 2.18 to 2.32 Å. Those two atoms are 3.09 Å apart. Its largest moments, in μB, are 0.26 on Si.", "energy_eV": {"HSE06": -515.242}, "of_which_Kumagai_Oba_correction_eV": 2.677}, {"method": "HSE06, with r²SCAN's change to the finer mesh in its energy", "charge": 3, "stable_for_fermi_levels_eV": null, "net_spin_μB": 2, "structure": "One Si lies on a 4-fold site of C, with 4 Si at 2.17 to 2.24 Å. One N lies on a 4-fold site of C, with 4 Si at 1.85 to 1.92 Å. Those two atoms are 3.12 Å apart. Its largest moments, in μB, are 0.50 on Si, 0.12 on Si, 0.11 on Si and 0.10 on Si.", "energy_eV": {"HSE06": -516.266}, "of_which_Kumagai_Oba_correction_eV": 1.557}, {"method": "HSE06, with r²SCAN's change to the finer mesh in its energy", "charge": 2, "stable_for_fermi_levels_eV": null, "net_spin_μB": 1, "structure": "One Si lies on a 4-fold site of C, with 4 Si at 2.16 to 2.23 Å. One N lies on a 4-fold site of C, with 4 Si at 1.86 to 1.93 Å. Those two atoms are 3.13 Å apart. Its largest moments, in μB, are 0.26 on Si and 0.12 on Si.", "energy_eV": {"HSE06": -516.707}, "of_which_Kumagai_Oba_correction_eV": 0.748}, {"method": "HSE06, with r²SCAN's change to the finer mesh in its energy", "charge": 1, "stable_for_fermi_levels_eV": [0.0, 3.1], "net_spin_μB": 0, "structure": "One Si lies on a 4-fold site of C, with 4 Si at 2.15 to 2.16 Å. One N lies on a 4-fold site of C, with 4 Si at 1.87 to 1.92 Å. Those two atoms are 3.15 Å apart.", "energy_eV": {"HSE06": -516.75}, "of_which_Kumagai_Oba_correction_eV": 0.219, "nearest_atoms": ["Si 0.78 -0.45 1.29", "N -0.78 0.45 -1.29", "Si -0.77 0.44 -3.16", "Si 0.80 -0.46 -0.86", "Si -2.31 -0.47 -0.58", "Si -0.74 2.23 -0.58", "Si 0.81 1.56 2.04", "Si -0.96 -1.48 2.03", "Si 2.55 -1.46 2.02"]}, {"method": "HSE06, with r²SCAN's change to the finer mesh in its energy", "charge": 0, "stable_for_fermi_levels_eV": null, "net_spin_μB": 1, "structure": "One N lies on a 4-fold site of C, with 4 Si at 1.87 to 1.91 Å. One Si lies on a 4-fold site of C, with 4 Si at 2.15 to 2.19 Å. Those two atoms are 3.09 Å apart. Its largest moments, in μB, are 0.18 on Si.", "energy_eV": {"HSE06": -513.612}, "of_which_Kumagai_Oba_correction_eV": 0}, {"method": "HSE06, with r²SCAN's change to the finer mesh in its energy", "charge": -1, "stable_for_fermi_levels_eV": [3.1, 3.14], "net_spin_μB": 0, "structure": "One N lies 0.41 Å from a 4-fold site of C, with 4 Si at 1.76 to 2.26 Å. One Si lies on a 4-fold site of C, with 4 Si at 2.17 to 2.21 Å. Those two atoms are 3.09 Å apart. Of the host's other atoms, these have drawn together: Si–Si from 3.08 to 2.48 Å.", "energy_eV": {"HSE06": -510.541}, "of_which_Kumagai_Oba_correction_eV": 0.092, "nearest_atoms": ["N 0.00 0.70 1.38", "Si 0.00 -0.70 -1.38", "Si 1.54 -0.08 1.73", "Si -1.54 -0.08 1.72", "Si 0.00 2.57 1.44", "Si 1.71 -1.88 -0.78", "Si -1.72 -1.89 -0.79", "Si 0.00 -0.88 -3.59", "Si 0.00 1.43 -0.75"], "next_state_found": {"method": "HSE06", "higher_by_eV": {"HSE06": 0.24}, "net_spin_μB": 0, "structure": "One N lies on a 4-fold site of C, with 4 Si at 1.87 to 1.93 Å. One Si lies on a 4-fold site of C, with 4 Si at 2.15 to 2.16 Å. Those two atoms are 3.19 Å apart."}}], "search": {"charges_tried": [-3, -2, -1, 0, 1, 2, 3, 4, 5], "r2SCAN_relaxations_in_the_small_cell": 442, "r2SCAN_relaxations_in_the_main_cell": 28, "HSE06_relaxations": 10}, "host_crystal": {"lattice": "relaxed in r²SCAN", "primitive_cell_Å": ["3.0775 0.0000 0.0000", "-1.5388 2.6652 0.0000", "0.0000 0.0000 10.0765"], "atoms_Å": ["Si 0.0000 0.0000 10.0762", "Si 0.0000 0.0000 5.0380", "Si 0.0000 1.7768 2.5194", "Si 1.5388 0.8884 7.5577", "C 0.0000 0.0000 1.8885", "C 0.0000 0.0000 6.9268", "C 0.0000 1.7768 4.4143", "C 1.5388 0.8884 9.4526"], "static_permittivity_in_r2SCAN_xx_yy_zz": [9.7, 9.7, 10.4], "supercells": {"small": {"atoms": 96, "nearest_image_Å": 10.7}, "main": {"atoms": 160, "nearest_image_Å": 12.3, "matrix": [[0, 4, 0], [2, -1, -1], [-5, -2, 0]], "k_point": [0.188, 0.145, 0.25]}, "large": {"atoms": 320, "nearest_image_Å": 15.9}}}, "run_times": ["search of many r²SCAN relaxations, four at a time, in the small cell, 12 runs (96 atoms): 507 to 1,819 s each on 16 vCPUs (AMD EPYC, Intel Xeon).", "r²SCAN relaxation, in the main cell, 32 runs: 28 to 156 s each on 8 vCPUs (AMD EPYC, Intel Xeon).", "HSE06 band edges, in the primitive cell (8 atoms): 8 s on 32 vCPUs (AMD EPYC).", "r²SCAN band edges, in the primitive cell, 2 runs (8 atoms): 6 to 10 s each on 32 vCPUs (AMD EPYC).", "HSE06 relaxation, in the main cell, 11 runs: 5 to 13 s each on one H100.", "r²SCAN single point, in the main cell on 2×2×2 k-points, 24 runs: 26 to 105 s each on 16 vCPUs (AMD EPYC).", "r²SCAN single point, in the main cell, 9 runs: 20 to 50 s each on 8 vCPUs (AMD EPYC, Intel Xeon).", "r²SCAN relaxation, in the large cell: 31 s on 32 vCPUs (AMD EPYC).", "r²SCAN relaxation, in the large cell, 4 runs: 4 to 10 s each on one H100."]}